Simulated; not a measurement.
{"formula": "BaCF", "space_group": "C2/m", "property": "relaxed structure and formation energy", "method": {"name": "r²SCAN", "program": "dft", "known_error": "On oxides and halides in our tests, it missed measured formation enthalpies by 0.07 eV per atom and volumes by 1% on average. Its competing phases and elements may have used any of our builds. Put on one zero, their energies agreed within 0.13 meV per atom in nine of ten, but about one magnetic run in fifty ended in another state."}, "notes": ["A learned potential took the relaxation's first steps, and DFT finished it. No distortion of lower symmetry was looked for, except any that an order of spins or orbitals brings, so the crystal may be unstable against one.", "The hull is built from a list of measured and predicted phases of these elements, in the same method. Most of those were relaxed by a learned potential and then loosely by DFT, which in a few left the potential's cell as it was.", "The formation energy is relative to bcc Ba, graphite and F₂ molecules.", "Our list of phases has no other structure of this formula, so none was compared.", "The gap in r²SCAN is typically 20 to 30% too narrow, by our tests."], "structure": {"cell": {"a": 7.715, "b": 4.382, "c": 7.659, "beta": 94.78}, "sites": [["Ba", "4i", 0.1488, 0, 0.2665], ["C", "4i", 0.4602, 0, 0.068], ["F", "4i", 0.176, 0, 0.6139]], "relaxed_in": "r²SCAN", "before_relaxation": {"source": "a calculated one from the Alexandria database", "space_group": "C2/m", "cell": {"a": 7.78, "b": 4.43, "c": 7.743, "beta": 94.61}, "sites": [["Ba", "4i", 0.1501, 0, 0.2651], ["C", "4i", 0.4617, 0, 0.0689], ["F", "4i", 0.1764, 0, 0.614]]}}, "values": {"formation_energy_eV_per_atom": -2.132, "energy_above_hull_meV_per_atom": 28, "cohesive_energy_eV_per_atom": 5.64, "band_gap_eV": 3.58, "gap_is_direct": false, "least_direct_gap_eV": 3.74, "density_g_per_cm3": 4.33, "volume_Å3_per_atom": 21.5, "magnetic_order": "none", "dimensions_of_bonding": 3, "is_polar": false, "nearest_neighbours_Å": {"C–C": 1.25, "Ba–F": 2.65}, "neighbours": {"Ba": "4 F (1 at 2.65, 2 at 2.69 and 1 at 2.74 Å) and 3 C (1 at 2.95 and 2 at 2.98 Å) [2 more C at 3.42 Å]", "C": "1 C at 1.25 Å and 3 Ba (1 at 2.95 and 2 at 2.98 Å)", "F": "4 Ba (1 at 2.65, 2 at 2.69 and 1 at 2.74 Å)"}, "lowest_mixture_of_other_formulas": [{"formula": "BaF2", "space_group": "Fm-3m", "share_of_atoms": 0.5, "formation_energy_eV_per_atom": -4.183, "structure_is_from": "the Materials Project"}, {"formula": "Ba2C3", "space_group": "C2/m", "share_of_atoms": 0.37, "formation_energy_eV_per_atom": -0.136, "structure_is_from": "our own calculations"}, {"formula": "BaC6", "space_group": "P6_3/mmc", "share_of_atoms": 0.13, "formation_energy_eV_per_atom": -0.142, "structure_is_from": "the Materials Project"}], "energy_above_that_mixture_meV_per_atom": 28}, "notes_on_the_results": {"notes": ["Through its 3 C and 4 F, Ba shares edges with 9 Ba.", "No moments survive from a start with parallel spins.", "The band gap is indirect, from the zone-boundary point k = (1, 0, −0.5) to the zone-boundary point k = (0.5, 0.5, 0). The least direct gap lies at the zone-boundary point k = (0.5, 0.5, 0). Here k is in the reciprocal axes of the conventional cell."]}, "run_times": {"relaxation_and_ground_state": ["The learned potential PET-MAD, first guess at the structure, which DFT may not use (6 atoms): 11 s on 4 vCPUs (Intel Xeon).", "r²SCAN single point, 2 runs (6 atoms): 8 s (72 k-points, spin-polarised) and 13 s (300 k-points) on 4 vCPUs (AMD EPYC).", "r²SCAN relaxation (6 atoms, 72 k-points, 5 steps): 9 s on 4 vCPUs (AMD EPYC).", "r²SCAN single point with band energies, 2 runs (6 atoms, 72 k-points): 7 s (bands at 12 k-points) and 9 s (bands at 113 k-points) on 4 vCPUs (AMD EPYC).", "Together these used 3.8 vCPU-minutes."]}}